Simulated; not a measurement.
{"material": "amorphous SiO₂/largely crystalline HfO₂ with an oxide layer of 75% La and 25% Sm", "family": "dipole layers between amorphous silica and largely crystalline hafnia", "design": {"dopant": "La", "codopant": "Sm", "share": 25}, "added_cations_1e14_per_cm2": {"La": 5.44, "Sm": 1.81}, "method": "Learned potentials made this structure. NEP89 quenched the two films, and PET-MAD relaxed them, and then, with every mass set to 25 u, melted the middle of the stack at 5000 K, held it at 3200 K for 4.5 ps, cooled it to 1400 K in 9 ps and then to 100 K, and relaxed it. r²SCAN in our DFT code at 500 eV (PAW, Γ point, dipole correction) then relaxed it for up to 12 steps, towards 0.12 eV/Å. Atoms tagged 0 stayed where the potentials put them, and those tagged 2 moved as one body. The undoped stacks' and crystalline oxides' values were calculated beforehand in our DFT code, with the same PAW files. A threshold shift is the vacuum step of a blank, which is the same stack with a layer of HfO₂, less this stack's. The learned potential is poor for open 4f shells, so it melted Y in place of Sm, and only the DFT relaxation tells the two apart. There Sm is trivalent, with its 4f electrons held in the core, so their levels are left out of the gap.", "check_against_measurements": "This method missed its check: for six elements, differences between mean shifts were 0.32 V off, where 0.25 was allowed and predicting no change gives 0.44. That supports a large change's direction, and not its size. The other quantities are unchecked. No measured shift was compared for Sm.", "limits": "There is no silicon channel, gate metal or fixed charge, and the layer was put at the interface by hand. The potentials have no explicit long-range electrostatics. PET-MAD's energies favour large dipoles more than r²SCAN's do, so it probably exaggerates differences between layers. The slab's free faces can set its gap. The melt's height is fixed by an assumed volume for each oxide, which the added thickness mostly repeats.", "note": "This is one small glass. Its step scatters from glass to glass by 0.6 to 1.2 V, depending on the layer, so only the mean of many is a prediction. A state's shares are as our DFT code divides it among the atoms, and another division would give other shares.", "caution": "Some of these results are doubtful; see the notes after them.", "zero_of_the_shifts": "The blank only adds HfO₂ to HfO₂, which should shift nothing, yet its vacuum step lies 0.26 ± 0.05 V from that of the stack with no layer, for an unknown cause. So the zero of these shifts is unsure by about that much, and those from the blank were mostly more negative than the measured ones.", "threshold_shift_of_all_cells_V": {"mean": -0.629, "standard_error": 0.072, "cells": 127, "mean_from_the_stack_with_no_layer": -0.373}, "r2SCAN": {"vacuum_step_hafnia_less_silica_eV": -0.537, "slab_gap_eV": 4.232, "highest_filled_state_shares": {"O": 0.95, "Si": 0.0, "Hf": 0.04, "La": 0.0, "Sm": 0.0}, "lowest_empty_state_shares": {"O": 0.6, "Si": 0.15, "Hf": 0.05, "La": 0.2, "Sm": 0.02}, "threshold_shift_V": -1.318, "largest_force_left_eV_per_angstrom": 0.093, "dopants": {"La": {"effective_coordination_number": 5.12, "oxygen_bond_angstrom": 2.431, "share_of_its_oxygens_on_Si": 0.42, "share_of_its_oxygens_on_Hf": 0.54}, "Sm": {"effective_coordination_number": 5.72, "oxygen_bond_angstrom": 2.359, "share_of_its_oxygens_on_Si": 0.36, "share_of_its_oxygens_on_Hf": 0.64}}, "Si_O_Si_bridges": 43, "oxygens_on_one_Si": 10, "O_O_bonds": 0}, "structure_from_the_learned_potentials": {"cell_angstrom": [10.5, 10.5, 29.0], "elements": "O O O O O O O O O O Si O O Si O Si O Si Si Si O O Si O Si Si O O O O O O O O O Si Si Si Si O O O O Si Si Si Si O O O O O O Si O Si Si Si O Si Si O O O Si O O O O O O O Hf O O Hf O O O Hf Hf O Hf O Hf Hf Hf Hf O Hf O O Hf O O O Hf Hf Hf O O O O O O O O O O O O Hf Hf O Hf Hf O O O Hf O O Hf O O O O O Hf O O O O O O Hf O O Hf O O O O Hf O O O La O Sm O La La O O O La O La O O O La Sm", "tags": "00000010100110011001011100111000000101111111001101010010101110101011111111121122221111221121212211222221111222121122121111112121212212212211222211111111111111111111", "positions_angstrom": [[5.554, 1.892, 5.99], [6.562, 4.452, 5.482], [10.26, 9.547, 7.427], [0.335, 1.472, 8.546], [4.855, 10.169, 7.354], [3.696, 0.195, 5.014], [9.91, 3.311, 11.419], [0.95, 10.071, 5.1], [0.258, 6.869, 13.468], [6.982, 8.707, 7.455], [5.445, 3.518, 6.284], [0.387, 3.258, 15.944], [4.453, 1.041, 11.32], [2.313, 3.588, 5.918], [0.058, 5.784, 7.693], [3.31, 7.177, 8.854], [0.997, 0.629, 15.563], [0.138, 5.9, 6.078], [1.889, 1.726, 8.15], [3.919, 7.826, 12.492], [4.656, 7.613, 8.26], [2.285, 6.426, 7.915], [0.032, 1.911, 15.15], [8.071, 4.068, 9.637], [2.177, 0.62, 5.474], [10.296, 10.442, 8.756], [6.979, 6.637, 13.453], [1.818, 2.085, 11.597], [7.457, 4.14, 12.31], [8.821, 9.131, 5.397], [3.919, 3.954, 5.826], [5.776, 3.847, 7.874], [0.394, 7.495, 5.729], [2.238, 0.575, 7.082], [6.264, 9.827, 5.214], [5.518, 10.273, 11.139], [7.304, 8.705, 5.842], [3.313, 2.161, 10.859], [1.065, 5.856, 8.906], [0.314, 2.34, 13.598], [8.83, 0.006, 9.486], [5.934, 5.33, 9.929], [2.824, 8.624, 9.377], [4.573, 5.242, 10.809], [7.601, 5.665, 5.924], [6.919, 4.729, 8.678], [8.595, 10.292, 11.104], [4.964, 8.987, 11.985], [7.612, 5.646, 7.546], [3.443, 6.063, 10.006], [9.173, 5.46, 5.478], [8.834, 8.77, 11.547], [2.057, 3.175, 7.465], [10.387, 9.056, 5.885], [0.713, 9.787, 9.999], [5.102, 0.3, 5.87], [7.322, 5.028, 13.736], [5.566, 8.991, 8.22], [1.178, 4.634, 9.887], [1.595, 8.499, 10.397], [8.623, 4.324, 11.169], [7.103, 7.134, 5.387], [4.425, 6.228, 12.161], [1.957, 2.213, 5.051], [0.198, 2.023, 12.039], [1.336, 4.87, 5.568], [5.724, 9.657, 9.663], [6.2, 4.291, 14.614], [3.961, 3.705, 11.089], [0.799, 7.119, 10.027], [2.978, 1.742, 9.342], [7.046, 0.231, 11.561], [4.828, 2.932, 18.487], [10.07, 9.385, 18.239], [8.358, 6.878, 20.318], [1.303, 7.166, 22.454], [10.029, 6.846, 18.228], [6.634, 4.14, 18.28], [8.302, 5.801, 23.93], [10.053, 4.502, 23.559], [4.805, 1.917, 22.457], [4.805, 5.798, 23.926], [10.06, 5.496, 19.84], [8.274, 1.666, 20.371], [8.916, 7.337, 12.928], [8.369, 8.093, 18.598], [6.551, 9.75, 23.556], [6.555, 4.505, 23.557], [8.285, 4.36, 20.256], [6.555, 0.419, 19.889], [6.551, 8.278, 22.164], [1.351, 9.595, 19.959], [1.302, 1.916, 22.458], [1.298, 4.392, 19.91], [1.301, 8.606, 23.979], [8.301, 0.548, 23.933], [4.658, 7.944, 18.486], [10.09, 0.278, 19.833], [10.051, 9.752, 23.557], [3.054, 3.027, 22.172], [10.053, 3.028, 22.171], [8.3, 8.607, 23.976], [4.806, 3.358, 23.983], [2.946, 6.799, 18.313], [8.148, 9.645, 19.861], [4.727, 6.875, 20.284], [4.85, 1.637, 20.307], [4.799, 0.548, 23.929], [10.053, 8.277, 22.167], [3.053, 8.279, 22.167], [3.855, 7.947, 14.073], [8.302, 7.166, 22.451], [3.024, 5.433, 19.836], [1.115, 8.225, 16.36], [4.802, 7.166, 22.452], [3.054, 4.502, 23.559], [1.31, 1.542, 20.262], [1.303, 5.797, 23.927], [4.837, 7.719, 16.491], [6.545, 5.504, 19.876], [1.242, 6.911, 20.268], [3.277, 1.511, 18.286], [1.276, 8.139, 18.505], [4.803, 4.352, 20.051], [8.304, 3.359, 23.983], [7.736, 8.927, 16.885], [10.05, 5.749, 21.971], [4.814, 2.923, 16.433], [8.303, 1.915, 22.458], [6.647, 1.572, 18.195], [1.302, 3.355, 23.986], [3.045, 0.5, 21.972], [9.785, 1.553, 18.333], [3.053, 5.751, 21.972], [10.048, 0.499, 21.973], [3.075, 0.254, 19.788], [4.802, 8.606, 23.98], [6.55, 0.5, 21.972], [8.301, 2.994, 18.772], [5.027, 9.629, 19.599], [1.3, 0.547, 23.931], [6.554, 5.75, 21.969], [6.555, 3.028, 22.169], [3.051, 9.753, 23.557], [9.743, 0.742, 11.821], [8.627, 8.63, 14.421], [2.225, 5.168, 14.707], [1.293, 2.839, 18.096], [9.27, 5.773, 11.461], [9.746, 9.688, 16.007], [5.427, 10.386, 15.159], [4.143, 5.17, 15.783], [3.064, 9.518, 15.708], [9.009, 1.321, 15.371], [3.033, 9.331, 18.088], [6.562, 7.027, 18.483], [1.191, 5.33, 12.097], [8.815, 5.21, 14.371], [6.488, 1.851, 15.506], [3.293, 4.284, 18.034], [9.757, 4.256, 18.189], [2.381, 8.158, 11.831], [0.22, 5.71, 15.66], [6.44, 8.468, 15.125]]}, "structure_after_r2SCAN": {"cell_angstrom": [10.5, 10.5, 29.0], "elements": "O O O O O O O O O O Si O O Si O Si O Si Si Si O O Si O Si Si O O O O O O O O O Si Si Si Si O O O O Si Si Si Si O O O O O O Si O Si Si Si O Si Si O O O Si O O O O O O O Hf O O Hf O O O Hf Hf O Hf O Hf Hf Hf Hf O Hf O O Hf O O O Hf Hf Hf O O O O O O O O O O O O Hf Hf O Hf Hf O O O Hf O O Hf O O O O O Hf O O O O O O Hf O O Hf O O O O Hf O O O La O Sm O La La O O O La O La O O O La Sm", "tags": "00000010100110011001011100111000000101111111001101010010101110101011111111121122221111221121212211222221111222121122121111112121212212212211222211111111111111111111", "positions_angstrom": [[5.554, 1.892, 5.99], [6.562, 4.452, 5.482], [10.26, 9.547, 7.427], [0.335, 1.472, 8.546], [4.855, 10.169, 7.354], [3.696, 0.195, 5.014], [9.912, 3.236, 11.339], [0.95, 10.071, 5.1], [0.185, 6.816, 13.393], [6.982, 8.707, 7.455], [5.445, 3.518, 6.284], [0.318, 3.152, 15.849], [4.464, 1.041, 11.308], [2.313, 3.588, 5.918], [0.058, 5.784, 7.693], [3.293, 7.133, 8.77], [0.898, 0.55, 15.543], [0.138, 5.9, 6.078], [1.889, 1.726, 8.15], [3.868, 7.837, 12.424], [4.656, 7.613, 8.26], [2.323, 6.289, 7.854], [-0.059, 1.814, 15.043], [8.058, 4.006, 9.588], [2.177, 0.62, 5.474], [10.296, 10.442, 8.756], [6.92, 6.499, 13.235], [1.832, 2.039, 11.548], [7.467, 3.996, 12.246], [8.821, 9.131, 5.397], [3.919, 3.954, 5.826], [5.776, 3.847, 7.874], [0.394, 7.495, 5.729], [2.238, 0.575, 7.082], [6.264, 9.827, 5.214], [5.52, 10.268, 11.128], [7.304, 8.705, 5.842], [3.322, 2.156, 10.83], [1.093, 5.771, 8.882], [0.314, 2.232, 13.523], [8.812, 0.014, 9.444], [5.943, 5.342, 9.923], [2.724, 8.58, 9.202], [4.563, 5.25, 10.78], [7.601, 5.665, 5.924], [6.919, 4.729, 8.678], [8.581, 10.261, 11.056], [4.967, 8.977, 11.97], [7.612, 5.646, 7.546], [3.446, 6.064, 9.962], [9.173, 5.46, 5.478], [8.785, 8.728, 11.454], [2.057, 3.175, 7.465], [10.387, 9.056, 5.885], [0.691, 9.762, 9.98], [5.102, 0.3, 5.87], [7.251, 4.921, 13.63], [5.566, 8.991, 8.22], [1.223, 4.548, 9.851], [1.565, 8.453, 10.297], [8.631, 4.245, 11.116], [7.103, 7.134, 5.387], [4.372, 6.242, 12.119], [1.957, 2.213, 5.051], [0.204, 1.965, 11.961], [1.336, 4.87, 5.568], [5.725, 9.648, 9.66], [6.094, 4.199, 14.487], [3.96, 3.704, 11.062], [0.799, 7.054, 9.962], [3.004, 1.721, 9.314], [7.047, 0.228, 11.54], [4.641, 2.45, 18.303], [9.881, 8.845, 18.212], [8.188, 6.361, 20.146], [1.113, 6.65, 22.284], [9.876, 6.336, 18.027], [6.462, 3.649, 18.103], [8.113, 5.285, 23.76], [9.863, 3.985, 23.388], [4.615, 1.401, 22.287], [4.615, 5.282, 23.756], [9.872, 4.984, 19.676], [8.111, 1.156, 20.195], [8.847, 7.277, 12.825], [8.183, 7.589, 18.453], [6.361, 9.234, 23.386], [6.366, 3.989, 23.387], [8.076, 3.843, 20.112], [6.371, -0.076, 19.714], [6.362, 7.762, 21.994], [1.19, 9.109, 19.847], [1.112, 1.4, 22.288], [1.12, 3.899, 19.767], [1.112, 8.09, 23.809], [8.111, 0.032, 23.763], [4.486, 7.458, 18.342], [9.9, -0.217, 19.691], [9.861, 9.236, 23.387], [2.864, 2.511, 22.002], [9.863, 2.512, 22.0], [8.11, 8.091, 23.806], [4.616, 2.842, 23.813], [2.764, 6.302, 18.101], [7.926, 9.133, 19.72], [4.525, 6.368, 20.114], [4.644, 1.142, 20.127], [4.61, 0.032, 23.758], [9.863, 7.761, 21.997], [2.863, 7.763, 21.996], [3.734, 7.965, 13.992], [8.113, 6.65, 22.281], [2.838, 4.942, 19.662], [0.948, 7.997, 16.26], [4.612, 6.65, 22.282], [2.864, 3.985, 23.389], [1.118, 1.052, 20.066], [1.114, 5.281, 23.757], [4.676, 7.302, 16.362], [6.363, 4.991, 19.71], [1.066, 6.411, 20.098], [3.117, 0.988, 18.045], [1.115, 7.681, 18.389], [4.624, 3.843, 19.874], [8.114, 2.842, 23.813], [7.547, 8.532, 16.811], [9.86, 5.233, 21.801], [4.668, 2.606, 16.24], [8.113, 1.399, 22.288], [6.447, 1.099, 18.027], [1.112, 2.839, 23.816], [2.856, -0.016, 21.802], [9.562, 0.96, 18.087], [2.863, 5.234, 21.802], [9.859, -0.017, 21.803], [2.905, -0.215, 19.624], [4.613, 8.09, 23.81], [6.36, -0.016, 21.802], [8.103, 2.487, 18.616], [4.869, 9.137, 19.438], [1.11, 0.031, 23.761], [6.365, 5.234, 21.799], [6.366, 2.512, 21.999], [2.862, 9.237, 23.387], [9.75, 0.678, 11.762], [8.487, 8.551, 14.302], [2.142, 5.002, 14.42], [1.106, 2.366, 17.948], [9.236, 5.705, 11.396], [9.551, 9.567, 16.033], [5.258, 10.218, 15.11], [3.981, 4.852, 15.686], [2.899, 9.422, 15.705], [8.905, 1.258, 15.213], [2.868, 8.851, 18.013], [6.377, 6.518, 18.328], [1.249, 5.315, 12.096], [8.699, 5.146, 14.335], [6.379, 1.665, 15.276], [3.09, 3.786, 17.887], [9.573, 3.706, 18.102], [2.378, 8.17, 11.711], [0.136, 5.592, 15.539], [6.233, 8.22, 14.962]]}, "notes_on_the_results": {"known_limit": "Where our DFT code holds a lanthanide's 4f shell in the core, it uses pslibrary's PAW files with an added f projector. That projector was set by agreement with VASP, so a repeat in VASP isn't wholly independent. "}, "run_times": ["melt and quench of 2 cells with the learned potential PET-MAD, 64 runs (164 atoms): 2,258 to 6,462 s each on 4 vCPUs (AMD EPYC, Intel Xeon).", "r²SCAN relaxation in our DFT code, 128 runs (164 atoms): 135 to 974 s each on 16 vCPUs (AMD EPYC, Intel Xeon).", "HSE06 single point in our DFT code, 4 runs (164 atoms): 419 to 680 s each on 16 vCPUs (AMD EPYC, Intel Xeon)."]}